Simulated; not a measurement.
{"formula": "Sc4CBr4Cl", "space_group": "C2/m", "property": "Bader charges", "method": {"name": "r²SCAN+rVV10, with Bader's analysis of the density", "program": "our DFT code", "known_error": "In our tests on over 100 crystals, our DFT code's and VASP's mean charges of an element differed by 0.01 e in the median, and by about 0.3 e at most, in perchlorates, where our DFT code's match a calculation with all the electrons."}, "notes": ["A Bader charge is not an oxidation state: in a salt it's usually smaller, and in an alloy it also counts how the atoms share the space.", "Our own script averages the atoms' charges, and gives any maximum of the density on a bond between two like atoms of a non-metal or metalloid to those atoms.", "Electrons between the atoms, as in an electride, count as an atom's unless the density has a maximum there."], "caution": "The crystal's structure or ground state is in some doubt; see the notes after the results.", "structure": {"cell": {"a": 16.801, "b": 3.558, "c": 7.374, "beta": 102.67}, "sites": [["Sc", "4i", 0.1341, 0, 0.0701], ["Sc", "4i", 0.4996, 0, 0.204], ["C", "2a", 0, 0, 0], ["Br", "4i", 0.3314, 0, 0.1766], ["Br", "4i", 0.3362, 0, 0.6543], ["Cl", "2c", 0, 0, 0.5]], "relaxed_in": "r²SCAN+rVV10", "starting_structure": "a calculated one from the Open Quantum Materials Database"}, "values": {"mean_charges_e": {"Sc": 1.59, "C": -2.5, "Br": -0.76, "Cl": -0.84}, "mean_basin_volumes_Å3": {"Sc": 11.2, "C": 19.4, "Br": 30.8, "Cl": 27.5}}, "ground_state": {"method": "r²SCAN+rVV10", "program": "our DFT code", "energy_above_hull_meV_per_atom": 9, "magnetic_order": "none"}, "notes_on_the_results": {"notes": ["The remaining notes are on the crystal's structure and ground state.", "The crystal's strongest bonds, judged by their lengths, formed layers before its relaxation, and now form a three-dimensional network."]}, "run_times": {"this_property": ["Our DFT code, r²SCAN+rVV10 single point with Bader charges (10 atoms, 450 k-points): 14 s on 16 vCPUs (Intel Xeon)."]}}